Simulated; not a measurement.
{"series": "Ions by the loss of Cp from ZrCp2Meₙ, in the gas", "what_changes": "the number of Me ligands, n", "about": "These values are gathered from the members' own records, and the series may have further members that aren't given here. A pair of members is compared in the methods that have both. The methods disagree on it if two put it in opposite orders, each by more than any stated margin, and it's otherwise too close to tell if one is within that margin. Signs are counted likewise. A percentage is null where the mean size is within the margin. Agreement between methods doesn't show that they're right.", "quantities": [{"quantity": "the threshold at 0 K of dissociative attachment, with the electron on what is lost, in eV", "methods_and_checks": ["A threshold is the least energy that an electron has to bring for the parts at rest, with no barrier or resonance calculated, and a negative one means that the step gives out energy. Single points in PySCF, in a triple-zeta basis with diffuse functions (quadruple zeta for CCSD(T)), on ωB97X-D3(BJ) structures, with a shared spin–orbit shift and, unless the value is vertical, zero-point energy. A member may never have been made. Each ion has the lowest form that any start reached. Other isomers weren't searched for, and may lie lower. Thresholds of attachment aren't checked against measurements."], "members": [{"member": "e⁻ + ZrCp2 → ZrCp + Cp⁻", "note": "The doublet of ZrCp lies too close to its quartet to be sure of its spin.", "ωB97M-V": 3.14, "PBE0-D3(BJ)": 2.99, "r²SCAN-D4": 2.92, "B2GP-PLYP-D3(BJ)": 3.27}, {"member": "e⁻ + ZrCp2Me → ZrCpMe + Cp⁻", "ωB97M-V": 2.99, "PBE0-D3(BJ)": 2.86, "r²SCAN-D4": 2.78, "B2GP-PLYP-D3(BJ)": 3.04}, {"member": "e⁻ + ZrCp2Me2 → ZrCpMe2 + Cp⁻", "ωB97M-V": 2.57, "PBE0-D3(BJ)": 2.49, "r²SCAN-D4": 2.43, "B2GP-PLYP-D3(BJ)": 2.72}], "agreement": {"margin": 0.05, "all methods": {"on_each_member's_sign": {"agree": 3, "disagree": 0}, "on_each_pair's_order": {"agree": 3, "disagree": 0}}, "PBE0-D3(BJ) against ωB97M-V": {"on_each_member's_sign": {"agree": 3, "disagree": 0}, "on_each_pair's_order": {"agree": 3, "disagree": 0}, "mean_difference": -0.12, "mean_absolute_difference_as_percent_of_the_mean_size": 4.1, "mean_absolute_difference_in_changes_between_members_as_percent_of_their_mean_size": 12.3}, "r²SCAN-D4 against ωB97M-V": {"on_each_member's_sign": {"agree": 3, "disagree": 0}, "on_each_pair's_order": {"agree": 3, "disagree": 0}, "mean_difference": -0.19, "mean_absolute_difference_as_percent_of_the_mean_size": 6.6, "mean_absolute_difference_in_changes_between_members_as_percent_of_their_mean_size": 14.0}, "B2GP-PLYP-D3(BJ) against ωB97M-V": {"on_each_member's_sign": {"agree": 3, "disagree": 0}, "on_each_pair's_order": {"agree": 3, "disagree": 0}, "mean_difference": 0.11, "mean_absolute_difference_as_percent_of_the_mean_size": 3.8, "mean_absolute_difference_in_changes_between_members_as_percent_of_their_mean_size": 17.5}}}, {"quantity": "the threshold at 0 K of dissociative ionisation, in eV", "methods_and_checks": ["A threshold is the least energy that an electron has to bring for the parts at rest, with no barrier or resonance calculated, and a negative one means that the step gives out energy. Single points in PySCF, in a triple-zeta basis with diffuse functions (quadruple zeta for CCSD(T)), on ωB97X-D3(BJ) structures, with a shared spin–orbit shift and, unless the value is vertical, zero-point energy. A member may never have been made. Each ion has the lowest form that any start reached. Other isomers weren't searched for, and may lie lower. The check that follows covers only the members that are marked as within it. On 16 measured thresholds of dissociative ionisation (of halomethanes, three hydrides and three carbonyls), ωB97M-V is off by a mean of 0.25 eV (2.1%), which passes the limit of 3% that was set beforehand, as do its trends."], "members": [{"member": "e⁻ + ZrCp2 → ZrCp⁺ + Cp + 2 e⁻", "ωB97M-V": 10.27, "PBE0-D3(BJ)": 10.2, "r²SCAN-D4": 10.11, "B2GP-PLYP-D3(BJ)": 10.43}, {"member": "e⁻ + ZrCp2Me → ZrCpMe⁺ + Cp + 2 e⁻", "ωB97M-V": 10.49, "PBE0-D3(BJ)": 10.33, "r²SCAN-D4": 10.24, "B2GP-PLYP-D3(BJ)": 10.64}, {"member": "e⁻ + ZrCp2Me2 → ZrCpMe2⁺ + Cp + 2 e⁻", "ωB97M-V": 10.28, "PBE0-D3(BJ)": 10.07, "r²SCAN-D4": 9.99, "B2GP-PLYP-D3(BJ)": 10.44}], "agreement": {"margin": 0.05, "all methods": {"on_each_member's_sign": {"agree": 3, "disagree": 0}, "on_each_pair's_order": {"agree": 2, "disagree": 0, "too_close_to_tell": 1}}, "PBE0-D3(BJ) against ωB97M-V": {"on_each_member's_sign": {"agree": 3, "disagree": 0}, "on_each_pair's_order": {"agree": 2, "disagree": 0, "too_close_to_tell": 1}, "mean_difference": -0.147, "mean_absolute_difference_as_percent_of_the_mean_size": 1.4, "mean_absolute_difference_in_changes_between_members_as_percent_of_their_mean_size": 63.6}, "r²SCAN-D4 against ωB97M-V": {"on_each_member's_sign": {"agree": 3, "disagree": 0}, "on_each_pair's_order": {"agree": 2, "disagree": 0, "too_close_to_tell": 1}, "mean_difference": -0.233, "mean_absolute_difference_as_percent_of_the_mean_size": 2.3, "mean_absolute_difference_in_changes_between_members_as_percent_of_their_mean_size": 59.1}, "B2GP-PLYP-D3(BJ) against ωB97M-V": {"on_each_member's_sign": {"agree": 3, "disagree": 0}, "on_each_pair's_order": {"agree": 2, "disagree": 0, "too_close_to_tell": 1}, "mean_difference": 0.157, "mean_absolute_difference_as_percent_of_the_mean_size": 1.5, "mean_absolute_difference_in_changes_between_members_as_percent_of_their_mean_size": 4.5}}}, {"quantity": "the threshold at 0 K of dissociative attachment, with the electron on what remains, in eV", "methods_and_checks": ["A threshold is the least energy that an electron has to bring for the parts at rest, with no barrier or resonance calculated, and a negative one means that the step gives out energy. Single points in PySCF, in a triple-zeta basis with diffuse functions (quadruple zeta for CCSD(T)), on ωB97X-D3(BJ) structures, with a shared spin–orbit shift and, unless the value is vertical, zero-point energy. A member may never have been made. Each ion has the lowest form that any start reached. Other isomers weren't searched for, and may lie lower. Thresholds of attachment aren't checked against measurements."], "members": [{"member": "e⁻ + ZrCp2 → ZrCp⁻ + Cp", "note": "In ωB97M-V, ZrCp⁻ is a mixture of spins (⟨S²⟩ is 2.20, against 2.00 for a pure triplet), and no energy is corrected for that.", "ωB97M-V": 4.28, "PBE0-D3(BJ)": 4.11, "r²SCAN-D4": 3.97, "B2GP-PLYP-D3(BJ)": 4.43}, {"member": "e⁻ + ZrCp2Me → ZrCpMe⁻ + Cp", "note": "The methods disagree on the spin of ZrCpMe⁻: the doublet is lower in ωB97M-V, by up to 0.14 eV. The relaxed ZrCpMe⁻ is taken as the quartet in every method.", "ωB97M-V": 4.39, "PBE0-D3(BJ)": 4.05, "r²SCAN-D4": 3.87, "B2GP-PLYP-D3(BJ)": 4.48}, {"member": "e⁻ + ZrCp2Me2 → ZrCpMe2⁻ + Cp", "note": "The methods disagree on the spin of ZrCpMe2⁻: the triplet is lower in PBE0-D3(BJ) and r²SCAN-D4, by up to 0.16 eV. The relaxed ZrCpMe2⁻ is taken as the singlet in every method.", "ωB97M-V": 4.05, "PBE0-D3(BJ)": 3.99, "r²SCAN-D4": 3.87, "B2GP-PLYP-D3(BJ)": 4.17}], "agreement": {"margin": 0.05, "all methods": {"on_each_member's_sign": {"agree": 3, "disagree": 0}, "on_each_pair's_order": {"agree": 1, "disagree": 1, "too_close_to_tell": 1}}, "PBE0-D3(BJ) against ωB97M-V": {"on_each_member's_sign": {"agree": 3, "disagree": 0}, "on_each_pair's_order": {"agree": 2, "disagree": 1}, "mean_difference": -0.19, "mean_absolute_difference_as_percent_of_the_mean_size": 4.5, "mean_absolute_difference_in_changes_between_members_as_percent_of_their_mean_size": 82.4}, "r²SCAN-D4 against ωB97M-V": {"on_each_member's_sign": {"agree": 3, "disagree": 0}, "on_each_pair's_order": {"agree": 1, "disagree": 1, "too_close_to_tell": 1}, "mean_difference": -0.337, "mean_absolute_difference_as_percent_of_the_mean_size": 7.9, "mean_absolute_difference_in_changes_between_members_as_percent_of_their_mean_size": 100.0}, "B2GP-PLYP-D3(BJ) against ωB97M-V": {"on_each_member's_sign": {"agree": 3, "disagree": 0}, "on_each_pair's_order": {"agree": 2, "disagree": 0, "too_close_to_tell": 1}, "mean_difference": 0.12, "mean_absolute_difference_as_percent_of_the_mean_size": 2.8, "mean_absolute_difference_in_changes_between_members_as_percent_of_their_mean_size": 17.6}}}]}